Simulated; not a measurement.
{"series": "Core levels after a step on bare α-Al₂O₃(0001): SiMe₃L dissociates at its bond to L", "what_changes": "the ligand L", "about": "These values are gathered from the members' own records, and the series may have further members that aren't given here. A pair of members is compared in the methods that have both. The methods disagree on it if two put it in opposite orders, each by more than any stated margin, and it's otherwise too close to tell if one is within that margin. Signs are counted likewise. A percentage is null where the mean size is within the margin. Agreement between methods doesn't show that they're right.", "quantities": [{"quantity": "Si 2p3/2 binding energy from the clean face's vacuum level, in eV", "methods_and_checks": ["Plane-wave PAW DFT in VASP 6.6.1, as the difference of total energies with and without a core hole, corrected on a surface for the hole's periodic images. Each functional takes the same structure, which r²SCAN+rVV10 in our DFT code relaxed, mostly from a learned potential's proposal. Each element's binding energies are tied to one measured line, so the functionals' agreement on their size shows little, and it's their changes between members that test them. The runs have a frozen core, and on our test molecules r²SCAN's 2p shifts of Al, Si, P and S were on average 6 to 7% larger than all-electron PySCF's, by up to 0.6 eV, and some metals' were off by as large a share or more. A small shift whose initial- and final-state parts nearly cancel can be off by a larger one. A member with unlike atoms of an element gives the sort that its note names. Unless the quantity names an element, that atom can be of another element from one member to the next, as the one that binds comes first. Outside metals each face has its own zero, its vacuum level, so a change of binding energy between faces includes that of their potentials, and spectra wouldn't show it as it stands. Members can differ in their site and coverage, and their own records have the known errors."], "members": [{"member": "Cl", "note": "2p3/2 of Si in C3H9Si, bonded to 3 C, and to O of the surface; its own record has a doubt; its sort is unchecked against measurements", "r²SCAN": 105.92, "HSE06": 105.92, "PBEsol": 105.9}, {"member": "NMe₂", "note": "2p3/2 of Si in C3H9Si, bonded to 3 C, and to O of the surface; its own record has a doubt; its sort is unchecked against measurements", "r²SCAN": 105.38, "HSE06": 105.39, "PBEsol": 105.37}], "agreement": {"margin": 0.1, "all methods": {"on_each_member's_sign": {"agree": 2, "disagree": 0}, "on_each_pair's_order": {"agree": 1, "disagree": 0}}, "HSE06 against r²SCAN": {"on_each_member's_sign": {"agree": 2, "disagree": 0}, "on_each_pair's_order": {"agree": 1, "disagree": 0}, "mean_difference": 0.005, "mean_absolute_difference_as_percent_of_the_mean_size": 0.0, "mean_absolute_difference_in_changes_between_members_as_percent_of_their_mean_size": 1.9}, "PBEsol against r²SCAN": {"on_each_member's_sign": {"agree": 2, "disagree": 0}, "on_each_pair's_order": {"agree": 1, "disagree": 0}, "mean_difference": -0.015, "mean_absolute_difference_as_percent_of_the_mean_size": 0.0, "mean_absolute_difference_in_changes_between_members_as_percent_of_their_mean_size": 1.9}}}, {"quantity": "C 1s binding energy from the clean face's vacuum level, in eV", "methods_and_checks": ["Plane-wave PAW DFT in VASP 6.6.1, as the difference of total energies with and without a core hole, corrected on a surface for the hole's periodic images. Each functional takes the same structure, which r²SCAN+rVV10 in our DFT code relaxed, mostly from a learned potential's proposal. Each element's binding energies are tied to one measured line, so the functionals' agreement on their size shows little, and it's their changes between members that test them. The runs have a frozen core, and on our test molecules r²SCAN's 2p shifts of Al, Si, P and S were on average 6 to 7% larger than all-electron PySCF's, by up to 0.6 eV, and some metals' were off by as large a share or more. A small shift whose initial- and final-state parts nearly cancel can be off by a larger one. A member with unlike atoms of an element gives the sort that its note names. Unless the quantity names an element, that atom can be of another element from one member to the next, as the one that binds comes first. Outside metals each face has its own zero, its vacuum level, so a change of binding energy between faces includes that of their potentials, and spectra wouldn't show it as it stands. Members can differ in their site and coverage, and their own records have the known errors."], "members": [{"member": "Cl", "note": "1s of C in C3H9Si, bonded to 3 H and Si; the mean of 2 at 288.36 and 1 at 289.51 in r²SCAN; its own record has a doubt; its sort is unchecked against measurements", "r²SCAN": 288.74, "HSE06": 288.74, "PBEsol": 288.81}, {"member": "NMe₂", "note": "1s of C in C3H9Si, bonded to 3 H and Si; its own record has a doubt; its sort is unchecked against measurements", "r²SCAN": 288.17, "HSE06": 288.17, "PBEsol": 288.24}], "agreement": {"margin": 0.1, "all methods": {"on_each_member's_sign": {"agree": 2, "disagree": 0}, "on_each_pair's_order": {"agree": 1, "disagree": 0}}, "HSE06 against r²SCAN": {"on_each_member's_sign": {"agree": 2, "disagree": 0}, "on_each_pair's_order": {"agree": 1, "disagree": 0}, "mean_difference": 0.0, "mean_absolute_difference_as_percent_of_the_mean_size": 0.0, "mean_absolute_difference_in_changes_between_members_as_percent_of_their_mean_size": 0.0}, "PBEsol against r²SCAN": {"on_each_member's_sign": {"agree": 2, "disagree": 0}, "on_each_pair's_order": {"agree": 1, "disagree": 0}, "mean_difference": 0.07, "mean_absolute_difference_as_percent_of_the_mean_size": 0.0, "mean_absolute_difference_in_changes_between_members_as_percent_of_their_mean_size": 0.0}}}, {"quantity": "shift from the substrate's own line, of a surface atom that the species has changed, in eV", "methods_and_checks": ["Plane-wave PAW DFT in VASP 6.6.1, as the difference of total energies with and without a core hole, corrected on a surface for the hole's periodic images. Each functional takes the same structure, which r²SCAN+rVV10 in our DFT code relaxed, mostly from a learned potential's proposal. Each element's binding energies are tied to one measured line, so the functionals' agreement on their size shows little, and it's their changes between members that test them. The runs have a frozen core, and on our test molecules r²SCAN's 2p shifts of Al, Si, P and S were on average 6 to 7% larger than all-electron PySCF's, by up to 0.6 eV, and some metals' were off by as large a share or more. A small shift whose initial- and final-state parts nearly cancel can be off by a larger one. A member with unlike atoms of an element gives the sort that its note names. Unless the quantity names an element, that atom can be of another element from one member to the next, as the one that binds comes first. Outside metals each face has its own zero, its vacuum level, so a change of binding energy between faces includes that of their potentials, and spectra wouldn't show it as it stands. Members can differ in their site and coverage, and their own records have the known errors."], "members": [{"member": "Cl", "note": "1s of surface O bonded to 3 Al, and to Si of the species; its own record has a doubt; its sort is unchecked against measurements", "r²SCAN": 1.49, "HSE06": 1.5, "PBEsol": 1.42}, {"member": "NMe₂", "note": "1s of surface O bonded to 3 Al, and to Si of the species; its own record has a doubt; its sort is unchecked against measurements", "r²SCAN": 1.23, "HSE06": 1.24, "PBEsol": 1.17}], "agreement": {"margin": 0.1, "all methods": {"on_each_member's_sign": {"agree": 2, "disagree": 0}, "on_each_pair's_order": {"agree": 1, "disagree": 0}}, "HSE06 against r²SCAN": {"on_each_member's_sign": {"agree": 2, "disagree": 0}, "on_each_pair's_order": {"agree": 1, "disagree": 0}, "mean_difference": 0.01, "mean_absolute_difference_as_percent_of_the_mean_size": 0.7, "mean_absolute_difference_in_changes_between_members_as_percent_of_their_mean_size": 0.0}, "PBEsol against r²SCAN": {"on_each_member's_sign": {"agree": 2, "disagree": 0}, "on_each_pair's_order": {"agree": 1, "disagree": 0}, "mean_difference": -0.065, "mean_absolute_difference_as_percent_of_the_mean_size": 4.8, "mean_absolute_difference_in_changes_between_members_as_percent_of_their_mean_size": 3.8}}}]}